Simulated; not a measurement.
{"formula": "Sr6YAl(BO3)6", "space_group": "R-3", "property": "point defect", "of": {"defect": "Li on Sr's site"}, "method": {"name": "DD-RSH-CAM supercell at one k-point, with the atoms held where r²SCAN left them after a search in PBEsol, and corrected for its size", "program": "VASP 6.6.1, with our DFT code for the band gap and the permittivities, and pydefect 0.10.1 for the correction", "known_error": "Four deep acceptors' levels were 0.4 to 1.2 eV deeper than measured."}, "notes": ["Charges from +1 to −1 were calculated, in a supercell of 128 atoms whose images lie 12.2 Å apart. There, at one mean-value k-point, away from Γ, VASP relaxed eight defect structures with PBEsol, and then, with r²SCAN, the best at each charge that the defect held. A relaxation stops, often at its first step in the second functional, once it is predicted to gain under 4 meV more in the first or 8 meV in the second, and that gain is counted. One that runs out of steps may have up to 50 meV left. The size correction (after Kumagai and Oba) uses a static permittivity of 10.1 to 10.4 by axis.", "Only the nearest neighbours are listed, so longer bonds may be left out.", "In our tests on nine oxides of Zn, Cd or main-group metals, DD-RSH-CAM's gap was always wider than the measured one, by 0.7 eV on average. So this gap may be too wide, and levels may lie nearer one edge or both than is given.", "The remaining notes are on the crystal's structure and ground state.", "The gap in r²SCAN is typically 20 to 30% too narrow, by our tests."], "caution": "Some of these results are doubtful; see the notes after them.", "values": {"host_band_gap_eV": 8.9, "stable_charges": [0, -1], "further_charges_may_be_stable": true, "transition_levels": [{"charges": "0/-1", "above_valence_band_eV": 2.5, "below_conduction_band_eV": 6.39}]}, "structure": {"cell": {"a": 12.164, "c": 9.089}, "sites": [["Sr", "18f", 0.042, 0.4725, 0.3045], ["Y", "3a", 0, 0, 0], ["Al", "3b", 0, 0, 0.5], ["B", "18f", 0.0573, 0.1901, 0.244], ["O", "18f", 0.0088, 0.2633, 0.195], ["O", "18f", 0.0312, 0.8701, 0.151], ["O", "18f", 0.0413, 0.1494, 0.3884]], "relaxed_in": "r²SCAN", "starting_structure": "a calculated one from the Materials Cloud three-dimensional crystals database, as copied in the data set Massive Atomic Diversity"}, "ground_state": {"method": "r²SCAN", "program": "our DFT code", "energy_above_hull_meV_per_atom": 0, "magnetic_order": "none"}, "notes_on_the_results": {"notes": ["VASP then ran DD-RSH-CAM on three of the defect's structures and on the perfect cell, with the atoms held. Those are the states that were stable in r²SCAN or might become so, and the hybrid hasn't tested any other charge. The valence-band top is the perfect cell's highest level, moved by r²SCAN's step from its k-point to the true top, and the gap of 8.9 eV is DD-RSH-CAM's by our DFT code. DD-RSH-CAM's share of exact exchange falls from 100% at short range to 33% at long range, which is the inverse of the crystal's electronic permittivity, and is half way between at 0.3 Å.", "As the Fermi level rises through the gap, the defect's charge goes from 0 to −1. (0/−1) lies 2.50 eV above the valence-band top and 6.39 eV below the conduction-band bottom. No positive state was found to be stable in the gap (but no starting structure put a second hole into the first one's distortion).", "Counting from the valence-band top, the study from r²SCAN's energies, in HSE06's gap of 6.8 eV, has (0/−1) at 1.69 eV. That puts (0/−1) 5.13 eV below HSE06's conduction-band bottom. That study's energy at a charge of 0 isn't plain r²SCAN's, whose self-interaction tends to spread a carrier. The trapped hole's energy is taken from its orbital, as calculated in the same structure without that carrier.", "At a charge of −1, it has 3 O at 1.97 to 2.04 Å and 1 B at 2.95 Å, where Sr had 9 O at 2.52 to 2.83 Å and 3 B at 2.89 to 3.02 Å (of which 2 B are now 3.27 to 3.72 Å away and 6 O are now 2.96 to 3.61 Å away), and lies 0.9 Å off the site. At a charge of 0, with one unpaired electron and 75% of the atoms' spin on one O, it has 3 O at 1.95 to 2.04 Å and 1 B at 2.97 Å, where Sr had 9 O at 2.52 to 2.83 Å and 3 B at 2.89 to 3.02 Å (of which 2 B are now 3.27 to 3.66 Å away and 6 O are now 2.95 to 3.60 Å away), and lies 1.0 Å off the site.", "At a charge of 0, DD-RSH-CAM leaves a force of 1.7 eV/Å, net of any in the perfect cell, on an atom, so that state might gain up to some tenths of an eV by relaxing. With self-interaction taken out, the study in r²SCAN traps a hole 1.69 eV from the valence-band top, at a charge of 0. Methods can differ by half an eV or more on such a carrier, even on one structure."]}, "run_times": {"this_property": ["Our DFT code, r²SCAN DFPT permittivity and Born charges with their ground state (32 atoms, 3×3×3 k-mesh, further k-points of its own for the field's response): 17 s on 16 vCPUs (AMD EPYC).", "Our DFT code, RPA@r²SCAN dielectric matrix at one q-point with its ground state (32 atoms, 1 k-point, 1,619 empty bands, 150 eV screening cutoff): 26 s on 16 vCPUs (Intel Xeon).", "Our DFT code, DD-RSH-CAM single point (32 atoms, 3×3×3 k-mesh): 89 s on 16 vCPUs (Intel Xeon).", "Our DFT code, DD-RSH-CAM's screened stand-in single point with band energies (32 atoms, 3×3×3 k-mesh, bands at 1 k-point): 57 s on 16 vCPUs (AMD EPYC).", "Our DFT code, r²SCAN single point (32 atoms, 3×3×3 k-mesh): 13 s on 4 vCPUs (AMD EPYC).", "Our DFT code, HSE06 single point with band energies (32 atoms, 3×3×3 k-mesh, bands at 1 k-point): 1.7 min on 16 vCPUs (Intel Xeon).", "Our DFT code, r²SCAN single point with band energies (32 atoms, 4×4×4 k-mesh, bands at 4 k-points): 12 s on 16 vCPUs (Intel Xeon).", "Our DFT code, r²SCAN DFPT Γ-point phonons, permittivity and Born charges with their ground state (32 atoms, 3×3×3 k-mesh, further k-points of its own for the field's response): 59 s on 16 vCPUs (AMD EPYC).", "pydefect, finite-size charge corrections, 20 runs: 2 to 5 s each on 4 vCPUs, summing to 62 s.", "Its runs, timed or not, include those on the perfect crystal, and the semilocal search for the defect's structures."]}}